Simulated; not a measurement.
{"formula": "MoRu3", "space_group": "P-6m2", "property": "core-level shift in X-ray photoemission", "of": {"line": "Mo 3d", "reference": "molybdenum, in space group 229"}, "method": {"name": "r²SCAN without spin–orbit coupling, with a core electron lifted to the Fermi level on one atom in a supercell of 36 atoms, and the valence electrons relaxed (ΔSCF). Our own script subtracts the reference crystal's result", "program": "VASP 6.6.1", "known_error": "In our tests on 43 lines of metals it missed the measured shifts by 0.3 eV on average, and Pd's and Pt's in intermetallics were about 0.6 too high."}, "notes": ["A positive shift is a higher binding energy than the reference's. The initial-state part is from the level's depth in the ground state, and the screening part is positive where the hole is screened less well than in the reference. Satellites, vibrations and surfaces are left out.", "The level's depth is from the crystal's own cell, and the screening part from two runs of the supercell with the same settings, with the hole and without. There the hole's atom is a species of its own, and the others may have softer PAW files.", "The reference was calculated at its measured structure."], "caution": "The crystal's structure or ground state is in some doubt; see the notes after the results.", "values": {"binding_energy_from_the_fermi_level_eV": 227.25, "binding_energy_shift_eV": -0.65, "initial_state_part_eV": -0.55, "screening_part_eV": -0.11, "counted_from": "the Fermi level", "reference_counted_from": "the Fermi level"}, "structure": {"cell": {"a": 2.729, "c": 8.698}, "sites": [["Mo", "1a", 0, 0, 0], ["Ru", "1b", 0, 0, 0.5], ["Ru", "2h", "1/3", "2/3", 0.2559]], "relaxed_in": "r²SCAN", "starting_structure": "an ordered model of a disordered alloy, made by putting other elements into a structure from the Materials Project or the Crystallography Open Database and relaxing it with the learned potential PET-OMat"}, "ground_state": {"method": "r²SCAN", "program": "our DFT code", "energy_above_hull_meV_per_atom": 108, "magnetic_order": "none"}, "notes_on_the_results": {"notes": ["The remaining notes are on the crystal's structure and ground state.", "The crystal lies 108 meV per atom above another structure of this formula, one from the Materials Project in space group P6_3/mmc."]}, "run_times": {"this_property": ["VASP, r²SCAN ground state with its core levels, 2 runs: 26 s (1 atom, 24×24×24 k-mesh) and 65 s (4 atoms, 4,608 k-points) on 16 vCPUs (AMD EPYC).", "VASP, r²SCAN ΔSCF core-level binding energy from a ground state and a core-hole run, 2 runs (4×4×4 k-mesh): 4.3 min (27 atoms) and 5.8 min (36 atoms) on 16 vCPUs (AMD EPYC).", "Together these used 3.1 vCPU-hours.", "Its runs, timed or not, include those on its reference."]}}